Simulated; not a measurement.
{"material": "LaScO₃/LaInO₃ on LaScO₃(001)", "family": "junctions of perovskite oxides", "design": {"substrate": "LaScO3", "face": "001", "first": "LaScO3", "second": "LaInO3"}, "junction": "LaScO₃/LaInO₃ on LaScO₃(001)", "structure": "perovskite", "substrate": "LaScO₃", "face": "(001)", "method": {"program": "dft", "version": "0.2.0 for most permittivities and relaxations of superlattices", "settings": "PAW at 520 eV. Each layer is relaxed in r²SCAN as a strained bulk crystal. Its band edges are those of a dielectric-dependent hybrid, which is PBE0 with its share of exact exchange set once to the inverse of the layer's electronic permittivity in r²SCAN. r²SCAN adds the shifts from a finer k-mesh and from spin–orbit coupling. The potentials at the atoms of an r²SCAN superlattice line up the two layers, whose middles are held while the interfaces relax, and the barriers are the mean of its two interfaces'."}, "check_against_measurements": {"summary": "The barrier for holes was compared with five measured junctions (Schafranek et al., 2011; Treske et al., 2015; Baniecki et al., 2017; Kim et al., 2019; Hoffmann et al., 2026), which are too few for a verdict. Two of the five are photoemission values that their authors think 0.3 and 0.4 eV too small, and two more junctions were left out since laboratories disagree. Its mean error was 0.58 eV in a value, more than the measured values' mean size of 0.34 eV, and 0.43 eV in a change between two junctions, which beats predicting no change (0.73 eV) only through one of the five. Two barriers calculated as 1.1 eV were measured as 0.16 and 0.30 eV, and one calculated as −0.54 eV as 0.15 eV. HSE06, which hadn't been chosen beforehand, did better on the same five, with 0.37 eV in a value and 0.16 eV in a change. The barrier for electrons did worse than predicting no change, with a mean error of 1.2 eV on six junctions, whose values were derived from valence offsets and gaps, or from tunnelling fits that their authors call underestimates (Kim et al., 2017 and 2019; Cho et al., 2021). Alloys and the gaps are unchecked.", "properties": {"barrier for holes": {"bar": "missed, with too few cases, an error in a change of 0.43 eV, against a bar of 0.35 and 0.73 for predicting no change, and an error in a value of 0.58 eV, against a bar of 0.17", "least_change_taken_as_resolved": "0.75 eV"}}, "failed": {"barrier for electrons": "an error in a change of 0.83 eV, against a bar of 0.13 and 0.27 for predicting no change"}}, "warnings": "An alloy is one small ordered cell, the interfaces are undoped, and the atoms don't vibrate. Whether a layer could be grown, or would relax its strain, separate or take another structure, is untested. Each bulk layer keeps a centre of inversion, so a ferroelectric is calculated unpolarised. The superlattice's free planes can polarise. In five junctions with a titanate, barring their moves in the plane changed the r²SCAN line-up by up to 0.05 eV. Relaxed in the DFT code's r²SCAN, eleven alloys' lattice constants lay from 0.1% below to 0.8% above the interpolated ones, so an alloy's strains can be out by that much. Two B cations in equal amounts are in rock-salt order, whose gap may be far from a random alloy's. The layers share an AO plane at one interface and a BO₂ plane at the other, and the barriers are the mean of the two. Those planes leave no charge even where the cations' valences differ, so any electron gas is left out.", "definitions": "The barrier for electrons is the second layer's conduction edge less the first's, and that for holes is the first's valence edge less the second's. Of the four methods, the last is the result, and the only one that the check against measurements speaks of. The substrate only sets the lattice in the plane. Strain is positive under tension, against a lattice that in an alloy is interpolated linearly between calculated ones.", "barriers_from_the_first_layer_into_the_second_eV": {"r²SCAN": {"electrons": -0.665, "holes": -0.213}, "HSE06": {"electrons": -1.132, "holes": -0.251}, "dielectric-dependent hybrid": {"electrons": -1.09, "holes": -0.2}, "that hybrid with spin–orbit coupling": {"electrons": -1.093, "holes": -0.193}}, "calculated_alignment": "straddling (type I)", "layers": [{"material": "LaScO₃", "is_an_ordered_model_of_an_alloy": false, "strains_along_the_cell_vectors_in_the_plane_percent": [0.0, 0.0], "principal_strains_in_the_plane_percent": [0.0, 0.0], "strain_along_the_growth_percent": -0.12, "mean_bonds_A": {"Sc–O": 2.104}, "mean_B_O_B_angles_degrees": {"in the plane": 149.3, "across the plane": 147.5}, "electronic_permittivity_r2scan": 4.64, "share_of_exact_exchange": 0.216, "orbitals_of_the_edges_r2scan": {"valence": {"O 2p": 0.96, "La 5p": 0.011, "La 5d": 0.019, "La 4f": 0.006}, "conduction": {"O 2p": 0.022, "Sc 3d": 0.63, "La 5d": 0.099, "La 4f": 0.249}}, "gap_eV": {"r²SCAN": 4.437, "HSE06": 5.776, "dielectric-dependent hybrid": 6.172, "that hybrid with spin–orbit coupling": 6.168}, "structure_before_relaxing_A": {"symbols": ["O", "O", "O", "O", "O", "O", "O", "O", "O", "O", "O", "O", "Sc", "Sc", "Sc", "Sc", "La", "La", "La", "La"], "cell": [[5.733, 0.0, 0.0], [0.0, 5.733, 0.0], [0.0, 0.0, 8.107]], "positions": [[1.289925, 1.576575, -0.202692], [4.156425, 1.289925, 0.202692], [1.576575, 4.443075, -0.202692], [4.443075, 4.156425, 0.202692], [0.286626, 0.0, 2.02675], [2.579874, 2.8665, 2.02675], [1.289925, 1.576575, 4.256192], [4.156425, 1.289925, 3.850808], [1.576575, 4.443075, 4.256192], [4.443075, 4.156425, 3.850808], [-0.286626, 0.0, 6.08025], [3.153126, 2.8665, 6.08025], [0.0, 0.0, 0.0], [2.8665, 2.8665, 0.0], [0.0, 0.0, 4.0535], [2.8665, 2.8665, 4.0535], [2.8665, 0.0, 2.02675], [0.0, 2.8665, 2.02675], [2.8665, 0.0, 6.08025], [0.0, 2.8665, 6.08025]]}, "structure_after_relaxing_A": {"symbols": ["O", "O", "O", "O", "O", "O", "O", "O", "O", "O", "O", "O", "Sc", "Sc", "Sc", "Sc", "La", "La", "La", "La"], "cell": [[5.733, 0.0, 0.0], [0.0, 5.733, 0.0], [0.0, 0.0, 8.097501]], "positions": [[1.182107, 1.69116, 7.6738], [4.048607, 1.17534, 0.423701], [1.684393, 4.55766, 7.6738], [4.550893, 4.04184, 0.423701], [0.56364, 0.175148, 2.024375], [2.30286, 3.041648, 2.024375], [1.182107, 1.69116, 4.472452], [4.048607, 1.17534, 3.625049], [1.684393, 4.55766, 4.472452], [4.550893, 4.04184, 3.625049], [5.16936, -0.175148, 6.073126], [3.43014, 2.691352, 6.073126], [0.0, 0.0, -0.0], [2.8665, 2.8665, -0.0], [0.0, 0.0, 4.048751], [2.8665, 2.8665, 4.048751], [2.921745, -0.229547, 2.024375], [-0.055245, 2.636953, 2.024375], [2.811255, 0.229547, 6.073126], [0.055245, 3.096047, 6.073126]]}}, {"material": "LaInO₃", "is_an_ordered_model_of_an_alloy": false, "strains_along_the_cell_vectors_in_the_plane_percent": [-1.82, -1.82], "principal_strains_in_the_plane_percent": [-1.82, -1.82], "strain_along_the_growth_percent": 2.03, "mean_bonds_A": {"In–O": 2.156}, "mean_B_O_B_angles_degrees": {"in the plane": 144.2, "across the plane": 145.0}, "electronic_permittivity_r2scan": 4.46, "share_of_exact_exchange": 0.224, "orbitals_of_the_edges_r2scan": {"valence": {"O 2p": 0.93, "In 4d": 0.059, "La 4f": 0.008}, "conduction": {"O 2s": 0.252, "O 2p": 0.154, "In 5s": 0.334, "La 5s": 0.022, "La 6s": 0.224, "La 4f": 0.01}}, "gap_eV": {"r²SCAN": 3.559, "HSE06": 4.392, "dielectric-dependent hybrid": 4.882, "that hybrid with spin–orbit coupling": 4.882}, "structure_before_relaxing_A": {"symbols": ["O", "O", "O", "O", "O", "O", "O", "O", "O", "O", "O", "O", "In", "In", "In", "In", "La", "La", "La", "La"], "cell": [[5.733, 0.0, 0.0], [0.0, 5.733, 0.0], [0.0, 0.0, 8.348265]], "positions": [[1.289925, 1.576575, -0.208722], [4.156425, 1.289925, 0.208722], [1.576575, 4.443075, -0.208722], [4.443075, 4.156425, 0.208722], [0.286629, 0.0, 2.087066], [2.579871, 2.8665, 2.087066], [1.289925, 1.576575, 4.382854], [4.156425, 1.289925, 3.965411], [1.576575, 4.443075, 4.382854], [4.443075, 4.156425, 3.965411], [-0.286629, 0.0, 6.261198], [3.153129, 2.8665, 6.261198], [0.0, 0.0, 0.0], [2.8665, 2.8665, 0.0], [0.0, 0.0, 4.174132], [2.8665, 2.8665, 4.174132], [2.8665, 0.0, 2.087066], [0.0, 2.8665, 2.087066], [2.8665, 0.0, 6.261198], [0.0, 2.8665, 6.261198]]}, "structure_after_relaxing_A": {"symbols": ["O", "O", "O", "O", "O", "O", "O", "O", "O", "O", "O", "O", "In", "In", "In", "In", "La", "La", "La", "La"], "cell": [[5.733, 0.0, 0.0], [0.0, 5.733, 0.0], [0.0, 0.0, 8.425013]], "positions": [[1.143131, 1.720046, 7.911903], [4.009631, 1.146454, 0.51311], [1.723369, 4.586546, 7.911903], [4.589869, 4.012954, 0.51311], [0.626229, 0.220762, 2.106253], [2.240271, 3.087262, 2.106253], [1.143131, 1.720046, 4.725616], [4.009631, 1.146454, 3.699396], [1.723369, 4.586546, 4.725616], [4.589869, 4.012954, 3.699396], [5.106771, -0.220762, 6.318759], [3.492729, 2.645738, 6.318759], [0.0, -0.0, -0.0], [2.8665, 2.8665, -0.0], [0.0, -0.0, 4.212506], [2.8665, 2.8665, 4.212506], [2.945936, -0.262925, 2.106253], [-0.079436, 2.603575, 2.106253], [2.787064, 0.262925, 6.318759], [0.079436, 3.129425, 6.318759]]}}], "superlattice": {"thicknesses_A": {"LaInO₃": 23.2, "LaScO₃": 26.3}, "atoms_held": [1, 3, 6, 8, 11, 14, 17, 20, 23, 26, 29, 31, 34, 36, 39, 42, 45, 48, 51, 53, 56, 59, 63, 66, 70, 73, 76, 79, 82, 85, 89, 92, 95, 98, 102, 105, 108, 111, 115, 118], "structure_before_relaxing_A": {"symbols": ["O", "O", "O", "O", "O", "O", "O", "O", "O", "O", "O", "O", "O", "O", "O", "O", "O", "O", "O", "O", "O", "O", "O", "O", "O", "O", "O", "O", "O", "O", "O", "O", "O", "In", "In", "In", "In", "In", "In", "In", "In", "In", "In", "In", "La", "La", "La", "La", "La", "La", "La", "La", "La", "La", "La", "O", "O", "O", "O", "O", "O", "O", "O", "O", "O", "O", "O", "O", "O", "O", "O", "O", "O", "O", "O", "O", "O", "O", "O", "O", "O", "O", "O", "O", "O", "O", "O", "O", "O", "O", "O", "O", "O", "O", "Sc", "Sc", "Sc", "Sc", "Sc", "Sc", "Sc", "Sc", "Sc", "Sc", "Sc", "Sc", "Sc", "La", "La", "La", "La", "La", "La", "La", "La", "La", "La", "La", "La", "La"], "cell": [[5.733, 0.0, 0.0], [0.0, 5.733, 0.0], [0.0, 0.0, 49.485664]], "positions": [[1.143131, 1.720046, 48.972554], [1.143131, 1.720046, 7.911903], [1.143131, 1.720046, 16.336916], [4.009631, 1.146454, 8.938123], [4.009631, 1.146454, 17.363136], [1.723369, 4.586546, 48.972554], [1.723369, 4.586546, 7.911903], [1.723369, 4.586546, 16.336916], [4.589869, 4.012954, 8.938123], [4.589869, 4.012954, 17.363136], [0.626229, 0.220762, 2.106253], [0.626229, 0.220762, 10.531266], [0.626229, 0.220762, 18.956279], [2.240271, 3.087262, 2.106253], [2.240271, 3.087262, 10.531266], [2.240271, 3.087262, 18.956279], [1.143131, 1.720046, 4.725616], [1.143131, 1.720046, 13.150629], [1.143131, 1.720046, 21.575642], [4.009631, 1.146454, 3.699396], [4.009631, 1.146454, 12.124409], [4.009631, 1.146454, 20.549422], [1.723369, 4.586546, 4.725616], [1.723369, 4.586546, 13.150629], [1.723369, 4.586546, 21.575642], [4.589869, 4.012954, 3.699396], [4.589869, 4.012954, 12.124409], [4.589869, 4.012954, 20.549422], [5.106771, 5.512238, 6.318759], [5.106771, 5.512238, 14.743772], [3.492729, 2.645738, 6.318759], [3.492729, 2.645738, 14.743772], [3.492729, 2.645738, 23.168785], [-0.0, -0.0, 0.0], [-0.0, -0.0, 8.425013], [-0.0, -0.0, 16.850026], [2.8665, 2.8665, 8.425013], [2.8665, 2.8665, 16.850026], [-0.0, -0.0, 4.212506], [-0.0, -0.0, 12.637519], [-0.0, -0.0, 21.062532], [2.8665, 2.8665, 4.212506], [2.8665, 2.8665, 12.637519], [2.8665, 2.8665, 21.062532], [2.945936, 5.470075, 2.106253], [2.945936, 5.470075, 10.531266], [2.945936, 5.470075, 18.956279], [5.653564, 2.603575, 2.106253], [5.653564, 2.603575, 10.531266], [5.653564, 2.603575, 18.956279], [2.787064, 0.262925, 6.318759], [2.787064, 0.262925, 14.743772], [0.079436, 3.129425, 6.318759], [0.079436, 3.129425, 14.743772], [0.079436, 3.129425, 23.168785], [1.182107, 1.69116, 24.76946], [1.182107, 1.69116, 32.866961], [1.182107, 1.69116, 40.964462], [4.048607, 1.17534, 25.616862], [4.048607, 1.17534, 33.714363], [4.048607, 1.17534, 41.811864], [4.048607, 1.17534, 0.423701], [1.684393, 4.55766, 24.76946], [1.684393, 4.55766, 32.866961], [1.684393, 4.55766, 40.964462], [4.550893, 4.04184, 25.616862], [4.550893, 4.04184, 33.714363], [4.550893, 4.04184, 41.811864], [4.550893, 4.04184, 0.423701], [0.56364, 0.175148, 27.217536], [0.56364, 0.175148, 35.315037], [0.56364, 0.175148, 43.412538], [2.30286, 3.041648, 27.217536], [2.30286, 3.041648, 35.315037], [2.30286, 3.041648, 43.412538], [1.182107, 1.69116, 29.665613], [1.182107, 1.69116, 37.763114], [1.182107, 1.69116, 45.860615], [4.048607, 1.17534, 28.81821], [4.048607, 1.17534, 36.915711], [4.048607, 1.17534, 45.013212], [1.684393, 4.55766, 29.665613], [1.684393, 4.55766, 37.763114], [1.684393, 4.55766, 45.860615], [4.550893, 4.04184, 28.81821], [4.550893, 4.04184, 36.915711], [4.550893, 4.04184, 45.013212], [5.16936, 5.557852, 23.168786], [5.16936, 5.557852, 31.266287], [5.16936, 5.557852, 39.363788], [5.16936, 5.557852, 47.461289], [3.43014, 2.691352, 31.266287], [3.43014, 2.691352, 39.363788], [3.43014, 2.691352, 47.461289], [-0.0, -0.0, 25.193161], [-0.0, -0.0, 33.290662], [-0.0, -0.0, 41.388163], [2.8665, 2.8665, 25.193161], [2.8665, 2.8665, 33.290662], [2.8665, 2.8665, 41.388163], [2.8665, 2.8665, -0.0], [-0.0, -0.0, 29.241912], [-0.0, -0.0, 37.339413], [-0.0, -0.0, 45.436914], [2.8665, 2.8665, 29.241912], [2.8665, 2.8665, 37.339413], [2.8665, 2.8665, 45.436914], [2.921745, 5.503453, 27.217536], [2.921745, 5.503453, 35.315037], [2.921745, 5.503453, 43.412538], [5.677755, 2.636953, 27.217536], [5.677755, 2.636953, 35.315037], [5.677755, 2.636953, 43.412538], [2.811255, 0.229547, 23.168786], [2.811255, 0.229547, 31.266287], [2.811255, 0.229547, 39.363788], [2.811255, 0.229547, 47.461289], [0.055245, 3.096047, 31.266287], [0.055245, 3.096047, 39.363788], [0.055245, 3.096047, 47.461289]]}, "structure_after_relaxing_A": {"symbols": ["O", "O", "O", "O", "O", "O", "O", "O", "O", "O", "O", "O", "O", "O", "O", "O", "O", "O", "O", "O", "O", "O", "O", "O", "O", "O", "O", "O", "O", "O", "O", "O", "O", "In", "In", "In", "In", "In", "In", "In", "In", "In", "In", "In", "La", "La", "La", "La", "La", "La", "La", "La", "La", "La", "La", "O", "O", "O", "O", "O", "O", "O", "O", "O", "O", "O", "O", "O", "O", "O", "O", "O", "O", "O", "O", "O", "O", "O", "O", "O", "O", "O", "O", "O", "O", "O", "O", "O", "O", "O", "O", "O", "O", "O", "Sc", "Sc", "Sc", "Sc", "Sc", "Sc", "Sc", "Sc", "Sc", "Sc", "Sc", "Sc", "Sc", "La", "La", "La", "La", "La", "La", "La", "La", "La", "La", "La", "La", "La"], "cell": [[5.733, 0.0, 0.0], [0.0, 5.733, 0.0], [0.0, 0.0, 49.485664]], "positions": [[1.183946, 1.726733, 49.071674], [1.143131, 1.720046, 7.911903], [1.143409, 1.718804, 16.335533], [4.009631, 1.146454, 8.938123], [4.009595, 1.14527, 17.365445], [1.732747, 4.549156, 49.056444], [1.723369, 4.586546, 7.911903], [1.723262, 4.585281, 16.335747], [4.589869, 4.012954, 8.938123], [4.59006, 4.011856, 17.36557], [0.620246, 0.210504, 2.128254], [0.626229, 0.220762, 10.531266], [0.627336, 0.219419, 18.955463], [2.262966, 3.072769, 2.082536], [2.240271, 3.087262, 10.531266], [2.239817, 3.085719, 18.955642], [1.141387, 1.723444, 4.723382], [1.143131, 1.720046, 13.150629], [1.142693, 1.717362, 21.576907], [4.007929, 1.148236, 3.69798], [4.009631, 1.146454, 12.124409], [4.007895, 1.139458, 20.555229], [1.721575, 4.586554, 4.7239], [1.723369, 4.586546, 13.150629], [1.725443, 4.584478, 21.575724], [4.58633, 4.016334, 3.686553], [4.589869, 4.012954, 12.124409], [4.593149, 4.005417, 20.556257], [5.104135, 5.511438, 6.320242], [5.106771, 5.512238, 14.743772], [3.492502, 2.64598, 6.315897], [3.492729, 2.645738, 14.743772], [3.460098, 2.672065, 23.169771], [0.006333, -0.006955, 0.045148], [0.0, 0.0, 8.425013], [7.9e-05, -0.000912, 16.849961], [2.8665, 2.8665, 8.425013], [2.866561, 2.865541, 16.850019], [-0.006165, 0.001448, 4.220561], [0.0, 0.0, 12.637519], [0.004128, -0.004948, 21.061012], [2.865465, 2.868586, 4.203653], [2.8665, 2.8665, 12.637519], [2.862917, 2.861473, 21.060996], [2.945015, 5.475843, 2.10166], [2.945936, 5.470075, 10.531266], [2.946803, 5.467382, 18.958511], [5.66409, 2.609402, 2.097516], [5.653564, 2.603575, 10.531266], [5.652833, 2.600859, 18.958442], [2.784043, 0.264999, 6.316305], [2.787064, 0.262925, 14.743772], [0.078965, 3.128471, 6.318739], [0.079436, 3.129425, 14.743772], [0.067879, 3.113506, 23.171015], [1.1832, 1.695249, 24.768984], [1.182107, 1.69116, 32.866961], [1.182804, 1.691102, 40.964416], [4.051622, 1.182947, 25.624677], [4.048607, 1.17534, 33.714363], [4.049326, 1.175277, 41.811538], [4.003184, 1.176239, 0.504476], [1.685037, 4.562067, 24.769347], [1.684393, 4.55766, 32.866961], [1.684682, 4.556941, 40.965982], [4.549743, 4.04901, 25.623655], [4.550893, 4.04184, 33.714363], [4.551281, 4.042334, 41.812515], [4.550349, 3.998161, 0.493035], [0.562324, 0.177565, 27.215643], [0.56364, 0.175148, 35.315037], [0.565671, 0.176234, 43.412578], [2.30481, 3.043959, 27.215285], [2.30286, 3.041648, 35.315037], [2.304972, 3.040143, 43.417323], [1.181697, 1.693197, 29.663791], [1.182107, 1.69116, 37.763114], [1.18538, 1.689757, 45.869145], [4.048071, 1.176758, 28.820348], [4.048607, 1.17534, 36.915711], [4.053015, 1.179989, 45.010035], [1.684936, 4.5597, 29.663492], [1.684393, 4.55766, 37.763114], [1.686617, 4.557015, 45.860069], [4.551476, 4.043284, 28.820452], [4.550893, 4.04184, 36.915711], [4.550292, 4.043507, 45.011283], [5.140878, 5.538936, 23.169879], [5.169934, 5.558494, 31.266194], [5.16936, 5.557852, 39.363788], [5.150823, 5.543728, 47.443552], [3.429585, 2.691959, 31.266137], [3.43014, 2.691352, 39.363788], [3.439589, 2.679349, 47.483489], [-0.005312, 0.006274, 25.191969], [0.0, 0.0, 33.290662], [0.00055, 0.000536, 41.388018], [2.871871, 2.872912, 25.191881], [2.8665, 2.8665, 33.290662], [2.866901, 2.866008, 41.390057], [2.862869, 2.859822, 0.042024], [-0.000363, 0.001545, 29.241346], [0.0, 0.0, 37.339413], [0.000949, 0.000923, 45.433604], [2.866846, 2.868099, 29.241341], [2.8665, 2.8665, 37.339413], [2.87167, 2.866759, 45.445601], [2.920131, 5.507062, 27.218825], [2.921745, 5.503453, 35.315037], [2.923505, 5.502467, 43.413504], [5.678871, 2.640409, 27.218699], [5.677755, 2.636953, 35.315037], [5.678965, 2.638543, 43.41323], [2.798343, 0.247286, 23.170887], [2.811744, 0.230074, 31.266021], [2.811255, 0.229547, 39.363788], [2.805698, 0.234275, 47.460927], [0.054798, 3.096523, 31.265994], [0.055245, 3.096047, 39.363788], [0.059723, 3.101138, 47.46711]]}}, "run_times": ["r²SCAN relaxation of a strained layer in the DFT code, 4 runs (20 atoms): 45 to 79 s each on 16 vCPUs (Intel Xeon).", "r²SCAN bands and permittivity of a strained layer in the DFT code, 2 runs (20 atoms): 61 to 170 s each on 16 vCPUs (AMD EPYC).", "r²SCAN, HSE06, dielectric-dependent hybrid and spin–orbit levels of a strained layer in the DFT code, 2 runs (20 atoms): 133 to 166 s each on 16 vCPUs (AMD EPYC).", "r²SCAN relaxation of the superlattice (120 atoms): 361 s on 16 vCPUs (AMD EPYC)."]}